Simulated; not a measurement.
{"formula": "ZnTe", "space_group": "F-43m", "property": "relaxed structure and ground state", "method": {"name": "B3LYP", "program": "dft", "in_general": "The crystal is relaxed with density functional theory in a plane-wave PAW code, using B3LYP, a hybrid functional that was fitted to molecules, with a fifth of exact exchange, with spin. DFT starts from a learned potential's guess (PET-MAD or PET-OMat) where that lies near the starting structure, and from the starting structure too where the guess goes far. A few collinear magnetic orders are tried wherever a moment survives, and the relaxation keeps the starting symmetry unless such an order lowers it. All this is at 0 K, for perfectly ordered crystals, without zero-point energy, spin–orbit coupling, a Hubbard U or long-range dispersion forces. Here r²SCAN relaxes each crystal first and searches its magnetic orders. B3LYP then relaxes it again on a coarser k-mesh, and its energy is corrected to the usual mesh by the change that r²SCAN shows between the two. In HSE06, where we tested it, that leaves an error of about 2 meV per atom in an insulator, and up to 20 in a metal. Where both functionals give a crystal no moments and a gap of over 0.15 eV, and r²SCAN shows that the coarser mesh displaces its structure, that is corrected in the same way.", "caveats": ["Spin–orbit coupling, which is left out, may narrow this gap. In our tests on 257 tellurides, pooled over methods from PBE and r²SCAN to hybrids and G₀W₀, it took 0.2 eV off the gap in the median, and up to 0.6."]}, "structure": {"cell": {"a": 6.25}, "sites": [["Zn", "4a", 0, 0, 0], ["Te", "4c", 0.25, 0.25, 0.25]], "relaxed_in": "B3LYP", "starting_structure": "a measured one from the Crystallography Open Database", "before_relaxation": {"space_group": "F-43m", "cell": {"a": 6.079}, "sites": [["Zn", "4a", 0, 0, 0], ["Te", "4c", 0.25, 0.25, 0.25]]}}, "values": {"volume_Å3_per_atom": 30.52, "density_g_per_cm3": 5.25, "formation_energy_eV_per_atom": -0.674, "band_gap_eV": 2.05, "least_direct_gap_eV": 2.05, "magnetic_order": "none"}, "measured": ["Measured at an unlisted temperature: a = 6.089 Å (Juza et al., Zeitschrift für anorganische und allgemeine Chemie 285, 61, 1956; COD 1540181). The relaxed volume is 8.1% larger.", "The calculation began from the structure of COD 1523214 (Baudour et al., Journal of Physics and Chemistry of Solids, 1989, doi:10.1016/0022-3697(89)90493-9)."], "notes_on_the_results": {"notes": ["Relaxed ZnTe: space group F-43m, 2 atoms in the primitive cell, 30.52 Å³ per atom, 5.25 g/cm³", "Neighbours: Zn has 4 Te at 2.71 Å [ZnTe₄ tetrahedron]. Te has 4 Zn at 2.71 Å.", "Formation energy: −0.674 eV per atom, from hcp Zn (space group P6_3/mmc) and trigonal Te (space group P3_121).", "Magnetism: no moments.", "r²SCAN had relaxed the crystal to 28.60 Å³ per atom.", "Band gap (B3LYP): 2.05 eV, direct, at Γ. Spin–orbit coupling, which is left out, may narrow this gap. In our tests on 257 tellurides, pooled over methods from PBE and r²SCAN to hybrids and G₀W₀, it took 0.2 eV off the gap in the median, and up to 0.6. On this structure r²SCAN's gap is 1.46 eV, and direct."]}, "run_times": {"this_calculation": ["r²SCAN single point, 4 runs (2 atoms): from 1 s (5×5×5 k-mesh) to 4 s (6×6×6 k-mesh, spin-polarised) on 4 vCPUs (Intel Xeon), summing to 9 s.", "r²SCAN relaxation (2 atoms, 6×6×6 k-mesh, 3 steps): 3 s on 4 vCPUs (Intel Xeon).", "B3LYP relaxation (2 atoms, 5×5×5 k-mesh, 4 steps): 40 s on 16 vCPUs (Intel Xeon).", "r²SCAN single point with band energies, 2 runs (2 atoms, 5×5×5 k-mesh): 2 s (bands at 45 k-points) and 2 s (bands at 8 k-points) on 4 vCPUs (Intel Xeon).", "B3LYP single point with band energies (2 atoms, 6×6×6 k-mesh, bands at 2 k-points): 25 s on 16 vCPUs (Intel Xeon).", "Together these used 18 vCPU-minutes."]}}